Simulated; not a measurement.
{"formula": "Na3Tl3CdCl8", "space_group": "R-3m", "property": "spin–orbit splittings at the band edges", "method": {"name": "r²SCAN with spin–orbit coupling", "program": "dft", "known_error": "In our tests on 11 semiconductors with no atom heavier than tellurium, r²SCAN's split-off energies were typically 5% under the measured ones (in Carrier and Wei, arXiv:cond-mat/0403409), while its gaps are usually too narrow, and its spin splittings have had only one test against measurement (Sakano et al., arXiv:1205.3005)."}, "notes": ["The bands, and so the gap, were made self-consistent with spin–orbit coupling, with no atom moved.", "The crystal has an inversion, which with time reversal keeps every level twofold, so no band's spins are split.", "Coordinates of k are in the reciprocal axes of the conventional cell.", "The remaining notes are on the crystal's structure and ground state.", "Without spin–orbit coupling, the gap in r²SCAN+rVV10 of a halide of Tl or Pb is typically about 10% too narrow.", "With spin–orbit coupling a gap in r²SCAN+rVV10 is usually too narrow, so it needn't be nearer the real one than the gap without."], "structure": {"cell": {"a": 8.033, "c": 22.168}, "sites": [["Na", "9d", 0.5, 0, 0.5], ["Tl", "9e", 0.5, 0, 0], ["Cd", "3b", 0, 0, 0.5], ["Cl", "6c", 0, 0, 0.2361], ["Cl", "18h", 0.1584, 0.8416, 0.5667]], "relaxed_in": "r²SCAN+rVV10", "starting_structure": "a calculated one from the Alexandria database"}, "values": {"r²SCAN_gap_without_the_coupling_eV": 3.31, "r²SCAN_gap_with_the_coupling_eV": 3.14, "valence_top_at": "zone-boundary point k = (0, 0, 1.5)", "conduction_bottom_at": "Γ", "valence_spin_splitting_meV": 0, "valence_spin_splitting_coefficient_α_eV_Å": 0, "conduction_spin_splitting_meV": 0, "conduction_spin_splitting_coefficient_α_eV_Å": 0}, "ground_state": {"method": "r²SCAN+rVV10", "program": "dft", "energy_above_hull_meV_per_atom": 37, "magnetic_order": "none"}, "notes_on_the_results": {"notes": ["Without the coupling, neither edge is a threefold level that lies clear of the other bands, so no split-off energy is given."]}, "run_times": {"this_property": ["r²SCAN single point, 2 runs (15 atoms): 6 s (25 k-points) and 19 s (100 k-points) on 4 vCPUs (Intel Xeon).", "r²SCAN single point with band energies (15 atoms, 25 k-points, bands at 35 k-points): 5 s on 16 vCPUs (Intel Xeon).", "r²SCAN single point with band energies (15 atoms, 25 k-points, bands at 24 k-points): 22 s on 4 vCPUs (Intel Xeon).", "r²SCAN+SOC single point with band energies (15 atoms, 25 k-points, with a search for the band edges over many further k-points): 14 s on 16 vCPUs (Intel Xeon).", "Together these used 8.2 vCPU-minutes."]}}